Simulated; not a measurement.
{"formula": "SnS2", "space_group": "Fd-3m", "property": "point defect", "of": {"defect": "Ga on Sn's site"}, "method": {"name": "r²SCAN supercell at one k-point, searched from several starting structures in PBEsol, corrected for its size, and set against HSE06's band edges", "program": "VASP 6.6.1, with our DFT code for the band edges and the permittivity, and pydefect 0.10.1 for the correction", "known_error": "Twenty-four acceptors' levels were 0.26 eV from measured ones on average, and mostly too deep, and localised holes were up to 0.8 eV too deep; formation energies were 0.5 eV off for Schottky and Frenkel pairs, nearly all in halides, and a like calculation of neutral oxygen vacancies was 0.8 eV off."}, "notes": ["Charges from +1 to −1 were calculated, in a supercell of 48 atoms whose images lie 10.4 Å apart. There, at one mean-value k-point, away from Γ, VASP relaxed eleven defect structures with PBEsol, and then, with r²SCAN, the best at each charge that the defect held. A relaxation stops, often at its first step in the second functional, once it is predicted to gain under 4 meV more in the first or 8 meV in the second, and that gain is counted. One that runs out of steps may have up to 50 meV left. The size correction (after Kumagai and Oba) uses a static permittivity of 12.6.", "The remaining notes are on the crystal's structure and ground state.", "The gap in r²SCAN is typically 20 to 30% too narrow, by our tests."], "caution": "Some of these results are doubtful; see the notes after them.", "structure": {"origin_choice": 2, "cell": {"a": 10.44}, "sites": [["Sn", "16c", 0, 0, 0], ["S", "32e", 0.2469, 0.2469, 0.2469]], "relaxed_in": "r²SCAN", "starting_structure": "a calculated one from the Materials Project"}, "values": {"host_band_gap_eV": 2.08, "stable_charges": [1, 0, -1], "transition_levels": [{"charges": "+1/0", "above_valence_band_eV": 0.57, "below_conduction_band_eV": 1.5}, {"charges": "0/-1", "above_valence_band_eV": 0.67, "below_conduction_band_eV": 1.41, "kind": "hole localised at the defect"}], "formation_energy_with_fermi_level_at_valence_band_top_eV": {"+1": 0.96, "0": 1.54, "-1": 2.21}, "formation_energy_with_fermi_level_in_mid_gap_eV": 1.17, "growth_for_these_energies": {"favours_the_defect": "most", "chemical_potentials_from_elements_at_0_K_eV": {"Ga": -2.03, "Sn": -1.46}, "in_equilibrium_with": ["elemental S", "solid Ga₂S₃ from the Materials Project"]}, "unpaired_electrons": {"+1": 0, "0": 1, "-1": 0}, "capture_of_a_carrier": {"charge_before": 0, "captures": "electron", "zero_phonon_line_eV": 1.41, "relaxation_energy_eV": 0.66, "mean_phonon_energy_meV": 27, "huang_rhys_factor": 24.5, "classical_barrier_to_nonradiative_capture_eV": 0.21, "emission_peak_if_radiative_eV": 0.75, "emission_width_at_300_K_eV": 0.45}}, "ground_state": {"method": "r²SCAN", "program": "our DFT code", "energy_above_hull_meV_per_atom": 0, "magnetic_order": "none"}, "notes_on_the_results": {"notes": ["Aligned by the mean electrostatic potential, HSE06's valence-band top lies 0.36 eV below r²SCAN's, and its conduction-band bottom 0.18 eV above r²SCAN's, whose gap is 1.54 eV with the supercell's settings. These values leave out spin–orbit coupling, which hardly changes the ground state's gap. Unless it is said below, a deep level stays put while those edges move, so its depth changes by that edge's shift.", "At the level (0/−1) the hole is localised on a pair of S that were 3.54 Å apart. Its energy is taken from the orbital that it empties, in the distorted cell with that orbital filled, since r²SCAN would spread it out, and moves with the valence-band top from r²SCAN to HSE06.", "At a charge of −1, it has 6 S at 2.51 Å, where Sn had 6 S at 2.58 Å. At a charge of +1, it has 6 S at 2.30 to 2.60 Å, where Sn had 6 S at 2.58 Å, and lies 0.6 Å off the site, and 2 S atoms have moved 0.7 Å towards the defect's site, and two S have formed a bond of 2.17 Å. At a charge of 0 the defect has the localised hole. It is shared by two S, which close from 3.54 to 3.19 Å and hold 43% and 37% of its orbital.", "At a charge of 0 the defect can capture an electron from the conduction-band bottom, which frees 1.41 eV. The atoms then move, by 3.6 amu^½ Å in mass-weighted distance, and give 0.66 eV to phonons, so the emission peaks at 0.75 eV. Of that relaxation, 0.16 eV is the correction for the cell's size, mostly for the ions' polarisation beyond it. The motion and its forces are only those within the cell. By the forces that set off that motion, the phonons' mean energy is 27 meV, and so the Huang–Rhys factor is 25. That makes the band 0.31 eV wide at half its height in the cold, and 0.45 eV at 300 K. The two states' parabolas cross 0.21 eV up, which is the classical barrier to capture without light. Any error in HSE06's gap passes into these energies. Stiff modes rule the phonons' mean energy, so the Huang–Rhys factor is a lower bound. In our tests in GaN, this method's emission peaks were 0.15 to 0.9 eV too low.", "The charge 0 is stable by only 0.05 eV, which is within this method's error, so it may not be stable at all. This Ga has no valence electron left to give once the defect's charge is −1, so at +1 the further holes are on the host's atoms. Only the nearest neighbours are listed, so longer bonds may be left out.", "Another form of this crystal is 4 meV per atom lower, so this one may be unstable to a distortion that this supercell can't hold."]}, "run_times": {"this_property": ["Our DFT code, HSE06 single point (12 atoms, 3×3×3 k-mesh): 15 s on 16 vCPUs (AMD EPYC).", "Our DFT code, HSE06 single point with band energies (12 atoms, 3×3×3 k-mesh, bands at 1 k-point): 16 s on 16 vCPUs (AMD EPYC).", "Our DFT code, r²SCAN single point with band energies (12 atoms, 4×4×4 k-mesh, bands at 4 k-points): 7 s on 4 vCPUs (Intel Xeon 6975P-C).", "Our DFT code, r²SCAN DFPT Γ-point phonons, permittivity and Born charges with their ground state (12 atoms, 4×4×4 k-mesh, further k-points of its own for the field's response): 62 s on 4 vCPUs (Intel Xeon 6975P-C).", "pydefect, finite-size charge corrections, 14 runs: 2 to 4 s each on 4 vCPUs (Intel Xeon), summing to 32 s.", "Its runs, timed or not, include those on the perfect crystal, and any on an element, but not those behind its hull of competing phases."]}}